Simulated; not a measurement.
{"formula": "Mg2Ni", "space_group": "I4/mcm", "property": "orbital make-up of the electronic states", "method": {"name": "r²SCAN, with Löwdin's projections of the states", "program": "our DFT code", "known_error": "In our tests on 61 crystals, our DFT code and VASP agreed within 0.05 eV on a centre and 1 point on a share nine times in ten, but another choice of orbitals often changes a share by 10 to 60% of itself, and typically moves a centre by 0.1 eV, or by 0.3 for an early metal's d and 0.7 for a metal's p."}, "notes": ["Our DFT code projects the states on free atoms' orbitals, made orthogonal by Löwdin's method, and our own script averages over energy, so counts and shares are approximate.", "A shell's centre is the mean energy of the middle 80% of its filled states, over all its element's atoms, and its marks are the means around their 10% and 90% points. Its count includes its share of the bonds, so a formally empty shell has one too.", "Energies are from the Fermi level, and states are counted down to −12 eV. A shell may have gaps between its marks, so its centre is a mean and needn't be a level. Weight in a distant band can pull a mark far out, and the centre too.", "Densities of states are of both spins, and are converged to about 5%, except beside narrow peaks and in dips. Those at the Fermi level are averaged over about 0.1 eV, so beside a steep edge they take in its tail."], "caution": "Some of these results are doubtful; see the notes after them.", "values": {"filled_shells": {"Ni 3d": {"electrons_per_atom": 9.1, "centre_eV": -1.56, "lower_mark_eV": -2.5, "upper_mark_eV": -0.8}}, "states_at_the_fermi_level_per_eV_per_atom": 0.32, "mean_states_per_eV_per_atom_in_ranges_from_the_fermi_level": {"−1.5 to 0 eV": 1.23, "−0.3 to 0 eV": 0.42, "0 to 0.3 eV": 0.35, "0 to 1.5 eV": 0.35}, "shares_at_the_fermi_level_percent": {"Ni 3d": 32, "the rest": 68}, "states_at_the_fermi_level_per_eV_per_atom_of_its_element": {"Ni 3d": 0.31}}, "structure": {"cell": {"a": 6.174, "c": 5.288}, "sites": [["Mg", "8h", 0.1763, 0.6763, 0], ["Ni", "4a", 0, 0, 0.25]], "relaxed_in": "r²SCAN", "starting_structure": "a calculated one from the Alexandria database"}, "ground_state": {"method": "r²SCAN", "program": "our DFT code", "energy_above_hull_meV_per_atom": 0, "magnetic_order": "none"}, "notes_on_the_results": {"notes": ["Within 1.5 eV of the Fermi level the density of states, per eV and atom and averaged over about 0.1 eV, is highest (3.53) at −1.45 eV. It stays above half of that from −1.68 to −1.23 eV, which reaches beyond those 1.5 eV. Within 1.5 eV of the Fermi level it is lowest (0.25) at +0.05 eV.", "The rest of the states lies in shells that aren't named, such as most elements' outer s, or in no orbital, as between the atoms. At the Fermi level it is so large that the named shells are a poor description. Most metals' empty p shells aren't projected on, so their neighbours' counts and shares take in part of that weight."]}, "run_times": {"this_property": ["Our DFT code, r²SCAN single point with density of states (6 atoms, 9×9×9 k-mesh, 16×16×16 k-mesh for the density of states): 6 s on 16 vCPUs (AMD EPYC)."]}}